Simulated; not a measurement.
{"formula": "Ba4OBr6", "space_group": "P6_3mc", "property": "Raman spectrum", "method": {"name": "harmonic modes at Γ, from force constants by displacements in r²SCAN+rVV10, and Born charges and Raman tensors by perturbation theory in r²SCAN, with Placzek's formula for a powder's areas at 532 nm and 300 K, off resonance", "program": "The DFT code, with our own scripts for the modes, their symmetries and their areas", "known_error": "In our tests on 40 insulators, half of 110 measured Raman lines were met within 1.4%, and nine in ten within 7%; the line of largest area was the one that is measured strongest in 8 of 10 crystals (whose spectra we took from memory), and no efficiency was set against a measured one."}, "notes": ["Strongest means of largest area. Widths aren't calculated, and a narrow line may stand taller.", "Only a few kinds of bond are examined in naming a mode's motion, so it may also stretch others.", "The remaining notes are on the crystal's structure and ground state.", "The gap of a halide in r²SCAN+rVV10 is typically 25 to 35% too narrow, by our tests."], "caution": "Some of these results are doubtful; see the notes after them.", "structure": {"cell": {"a": 10.326, "c": 7.861}, "sites": [["Ba", "2b", "1/3", "2/3", 0], ["Ba", "6c", 0.1989, 0.8011, 0.4179], ["O", "2b", "1/3", "2/3", 0.3189], ["Br", "6c", 0.1413, 0.8587, 0.0228], ["Br", "6c", 0.4703, 0.5297, 0.7106]], "relaxed_in": "r²SCAN+rVV10", "starting_structure": "a calculated one from the Materials Project"}, "values": {"lines_allowed_by_symmetry": 28, "strongest_line_cm-1": 89, "strongest_line_percent_of_area": 15, "strongest_line_efficiency_1e-9_per_cm_per_sr": 28, "total_efficiency_1e-9_per_cm_per_sr": 190, "lines": [{"frequency_cm-1": 40, "symmetry": "E2", "area_percent_of_strongest": null, "kinetic_energy_and_motion": "Ba 54%, Br 46%"}, {"frequency_cm-1": 52, "symmetry": "E1", "area_percent_of_strongest": 42, "kinetic_energy_and_motion": "Br 54%, Ba 46%"}, {"frequency_cm-1": 53, "symmetry": "E2", "area_percent_of_strongest": 2, "kinetic_energy_and_motion": "Ba 50%, Br 50%"}, {"frequency_cm-1": 60, "symmetry": "E2", "area_percent_of_strongest": 2, "kinetic_energy_and_motion": "Ba 53%, Br 45%"}, {"frequency_cm-1": 61, "symmetry": "E1", "area_percent_of_strongest": 44, "kinetic_energy_and_motion": "Br 72%, Ba 27%"}, {"frequency_cm-1": 68, "symmetry": "E2", "area_percent_of_strongest": "<1", "kinetic_energy_and_motion": "Br 59%, Ba 40%"}, {"frequency_cm-1": 72, "symmetry": "A1", "area_percent_of_strongest": 16, "kinetic_energy_and_motion": "Br 90%"}, {"frequency_cm-1": 76, "symmetry": "E1", "area_percent_of_strongest": 7, "kinetic_energy_and_motion": "Ba 68%, Br 32%"}, {"frequency_cm-1": 80, "symmetry": "E2", "area_percent_of_strongest": 18, "kinetic_energy_and_motion": "Br 81%, Ba 18%"}, {"frequency_cm-1": 88, "symmetry": "E2", "area_percent_of_strongest": 39, "kinetic_energy_and_motion": "Br 90%"}, {"frequency_cm-1": 89, "symmetry": "E1", "area_percent_of_strongest": 17, "kinetic_energy_and_motion": "Br 55%, Ba 45%"}, {"frequency_cm-1": 89, "symmetry": "A1", "area_percent_of_strongest": 100, "kinetic_energy_and_motion": "Br 94%"}, {"frequency_cm-1": 92, "symmetry": "E1", "area_percent_of_strongest": 3, "kinetic_energy_and_motion": "Br 67%, Ba 33%"}, {"frequency_cm-1": 93, "symmetry": "A1", "area_percent_of_strongest": 1, "kinetic_energy_and_motion": "Br 75%, Ba 25%"}, {"frequency_cm-1": 99, "symmetry": "A1", "area_percent_of_strongest": 2, "kinetic_energy_and_motion": "Br 53%, Ba 47%"}, {"frequency_cm-1": 99, "symmetry": "E2", "area_percent_of_strongest": "<1", "kinetic_energy_and_motion": "Br 67%, Ba 33%"}, {"frequency_cm-1": 106, "symmetry": "E1", "area_percent_of_strongest": 22, "kinetic_energy_and_motion": "Br 67%, Ba 32%"}, {"frequency_cm-1": 106, "symmetry": "E1", "area_percent_of_strongest": 10, "kinetic_energy_and_motion": "Br 76%, Ba 23%"}, {"frequency_cm-1": 109, "symmetry": "E1", "area_percent_of_strongest": 3, "kinetic_energy_and_motion": "Ba 55%, Br 45%"}, {"frequency_cm-1": 113, "symmetry": "E2", "area_percent_of_strongest": 1, "kinetic_energy_and_motion": "Br 51%, Ba 49%"}, {"frequency_cm-1": 115, "symmetry": "A1", "area_percent_of_strongest": 14, "kinetic_energy_and_motion": "Ba 58%, Br 41%"}, {"frequency_cm-1": 117, "symmetry": "E2", "area_percent_of_strongest": 11, "kinetic_energy_and_motion": "Ba 56%, Br 44%"}, {"frequency_cm-1": 130, "symmetry": "E2", "area_percent_of_strongest": 84, "kinetic_energy_and_motion": "Br 67%, Ba 33%"}, {"frequency_cm-1": 132, "symmetry": "E1", "area_percent_of_strongest": 33, "kinetic_energy_and_motion": "Br 85%"}, {"frequency_cm-1": 148, "symmetry": "A1", "area_percent_of_strongest": 24, "kinetic_energy_and_motion": "Ba 99%"}, {"frequency_cm-1": 302, "symmetry": "A1", "area_percent_of_strongest": 59, "kinetic_energy_and_motion": "O 97%; stretches Ba–O"}, {"frequency_cm-1": 315, "symmetry": "E1", "area_percent_of_strongest": 26, "kinetic_energy_and_motion": "O 96%; stretches Ba–O"}, {"frequency_cm-1": 318, "symmetry": "E2", "area_percent_of_strongest": 98, "kinetic_energy_and_motion": "O 96%; stretches Ba–O"}], "optical_modes_by_where_symmetry_allows_them": {"Raman": "11E2", "Raman and infrared": "7A1 + 10E1", "neither Raman nor infrared": "3A2 + 8B1 + 3B2"}, "mean_electronic_permittivity": 3.31}, "ground_state": {"method": "r²SCAN+rVV10", "program": "dft", "energy_above_hull_meV_per_atom": 0, "magnetic_order": "none"}, "notes_on_the_results": {"notes": ["Its lines under 50 cm⁻¹ aren't counted among the strongest, in the shares or in the efficiencies. They lie close to the laser's own line, and their areas go nearly as the inverse square of an unsure frequency. As calculated, and in percent of the strongest line above 50 cm⁻¹, the area is under 1 at 40 cm⁻¹.", "The line at 318 cm⁻¹ is 98% as strong as the strongest, so a small error could make them change places.", "A spectrum might not resolve the strongest and the lines at 87.9 and 88.6 cm⁻¹. As one line, they would have an efficiency of 43.3 × 10⁻⁹ per cm and steradian, but only vibrations that symmetry makes equal count as one line here.", "In the vibration at 89 cm⁻¹, with the largest move of an atom taken as 0.1 Å, the first-order changes of length include −0.08 to +0.09 Å for Ba–Br (3.27 to 3.88 Å long, and changing most at 3.88).", "For the three strongest lines above 50 cm⁻¹, the sites with at least 15% of the kinetic energy are: Br2 (57%) and Br1 (37%) in the A1 line at 89 cm⁻¹; O (96%) in the E2 line at 318 cm⁻¹; Br1 (60%) and Ba2 (27%) in the E2 line at 130 cm⁻¹. An element's sites are numbered in the structure's order.", "Polar modes are given at their transverse frequencies, with only the Raman area that is scattered within about 15 cm⁻¹ of those. Their longitudinal and oblique waves scatter at other frequencies, up to 347 cm⁻¹, and are left out of the lines, the total and the shares.", "A separate calculation of its harmonic spectrum, by frozen waves, found no imaginary mode at its own wavevectors."]}, "run_times": {"this_property": ["r²SCAN+rVV10 finite-difference Γ-point phonons with their ground state (22 atoms, 3×3×3 k-mesh): 1.7 min on 16 vCPUs (AMD EPYC).", "r²SCAN DFPT permittivity and Born charges with their ground state (22 atoms, 3×3×3 k-mesh, further k-points of its own for the field's response): 23 s on 16 vCPUs (AMD EPYC).", "r²SCAN DFPT Raman tensors and χ⁽²⁾ with their ground state (22 atoms, 2×2×2 k-mesh, 12-point k-mesh for the density and further k-points of its own for the field's response): 93 s on 16 vCPUs (AMD EPYC).", "Together these used 58 vCPU-minutes."]}}